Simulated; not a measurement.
{"formula": "ZrNi", "space_group": "Cmcm", "property": "relaxed structure and ground state", "method": {"name": "vdW-DF2", "program": "VASP 6.6.1", "in_general": "The crystal is relaxed with density functional theory in VASP, a plane-wave PAW code, using vdW-DF2, a nonlocal van der Waals functional, with spin. DFT starts from a learned potential's guess (PET-MAD or PET-OMat) where that lies near the starting structure, and from the starting structure too where the guess goes far. A few collinear magnetic orders are tried wherever a moment survives, and the relaxation keeps the starting symmetry unless such an order lowers it. All this is at 0 K, for perfectly ordered crystals, without zero-point energy, spin–orbit coupling or a Hubbard U. VASP gives the energies, forces and stresses, and our own optimiser moves the atoms and the cell, with the stress corrected for the finite cutoff."}, "values": {"volume_Å3_per_atom": 17.85, "density_g_per_cm3": 6.97, "formation_energy_eV_per_atom": -0.519, "band_gap_eV": 0.0, "magnetic_order": "none"}, "structure": {"cell": {"a": 3.389, "b": 10.16, "c": 4.146}, "sites": [["Zr", "4c", 0, 0.139, 0.25], ["Ni", "4c", 0, 0.4142, 0.25]], "relaxed_in": "vdW-DF2", "starting_structure": "a measured one from the Crystallography Open Database", "before_relaxation": {"space_group": "Cmcm", "cell": {"a": 3.268, "b": 9.937, "c": 4.101}, "sites": [["Zr", "4c", 0, 0.1391, 0.25], ["Ni", "4c", 0, 0.4183, 0.25]]}}, "measured": ["Measured at an unlisted temperature: a = 3.268 Å, b = 9.937 Å and c = 4.101 Å (Kirkpatrick et al., Acta Crystallographica 15, 252, 1962; COD 2310219). The relaxed volume is 7.2% larger. In the measured cell, the relaxed fractional coordinates put every atom within 0.05 Å of its measured place."], "notes_on_the_results": {"notes": ["Relaxed ZrNi: space group Cmcm, 4 atoms in the primitive cell, 17.85 Å³ per atom, 6.97 g/cm³", "Neighbours: Zr has 7 Ni (4 at 2.73, 1 at 2.80 and 2 at 2.84 Å) and 8 Zr (2 at 3.39 and 6 at 3.50 Å). Ni has 2 Ni at 2.71 Å and 7 Zr (4 at 2.73, 1 at 2.80 and 2 at 2.84 Å).", "Formation energy: −0.519 eV per atom, from hcp Zr (space group P6_3/mmc) and ferromagnetic fcc Ni (space group Fm-3m).", "Magnetism: no moments. No lower state came from starting with parallel or opposed spins.", "Band gap (vdW-DF2): none, so it is a metal. The density of states at the Fermi level, averaged over about 0.1 eV, is 0.66 per eV per atom."]}, "run_times": {"this_calculation": ["VASP, vdW-DF2 single point, 11 runs (light settings): from 34 s (4 atoms, 320 k-points, spin-polarised) to 3.3 min (8 atoms, 192 k-points, spin-polarised) on 16 vCPUs, summing to 16 min.", "The learned potential PET-OMat, finite-difference Hessian to precondition DFT's relaxation, 2 runs (4 atoms): 11 to 12 s each on 4 vCPUs (Intel Xeon).", "VASP, vdW-DF2 relaxation, 2 runs (4 atoms): 3.4 min (270 k-points, 5 steps) and 6.6 min (1,536 k-points, 3 steps) on 16 vCPUs (AMD EPYC).", "VASP, vdW-DF2 single point with band energies (4 atoms, 576 k-points, bands at 261 k-points): 2.7 min on 16 vCPUs (Intel Xeon).", "Together these used 7.8 vCPU-hours."]}}